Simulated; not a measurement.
{"formula": "GdFe6Ga6", "space_group": "Immm", "property": "plasma frequency and Fermi velocity", "method": {"name": "r²SCAN", "program": "The DFT code and BoltzTraP2 26.3.1", "known_error": "In our tests on 28 metals, its plasma frequencies missed the measured ones by 13% in the median and were mostly too high, most of all in the magnets Fe and FeSn, at 1.7 and 2.6 times the measured."}, "notes": ["BoltzTraP2 interpolated the bands from 12189 irreducible k-points. The sums over the Fermi surface are at 300 K, without spin–orbit coupling. The plasma frequency is Drude's, unscreened. All electrons are taken to have one mean free path λ, which isn't calculated. Correlations that make electrons heavier are left out.", "These are the figures of the magnetic order that is given, and can change much with that order.", "The remaining notes are on the crystal's structure and ground state.", "r²SCAN can give a metal moments that are too large, or that the real one lacks, and can choose the wrong order."], "structure": {"cell": {"a": 5.014, "b": 8.578, "c": 8.64}, "sites": [["Gd", "2a", 0, 0, 0], ["Fe", "4h", 0, 0.2583, 0.5], ["Fe", "8k", 0.25, 0.25, 0.25], ["Ga", "4g", 0, 0.3353, 0], ["Ga", "4i", 0, 0, 0.3466], ["Ga", "4j", 0.5, 0, 0.1901]], "relaxed_in": "r²SCAN", "starting_structure": "a calculated one from the Open Quantum Materials Database"}, "values": {"plasma_frequency_eV": 3.14, "rms_fermi_velocity_1e5_m_per_s": 3.74, "resistivity_times_mean_free_path_1e-16_ohm_m2": 22.1, "lowest_plasma_frequency_eV": 2.55, "highest_plasma_frequency_eV": 3.96, "resistivity_times_mean_free_path_along_best_axis_1e-16_ohm_m2": 16.5, "resistivity_times_mean_free_path_along_worst_axis_1e-16_ohm_m2": 27.8, "spin_polarisation_of_current_percent": 66}, "ground_state": {"method": "r²SCAN", "program": "dft", "energy_above_hull_meV_per_atom": 0, "magnetic_order": "ferrimagnetic"}, "notes_on_the_results": {"notes": ["The plasma frequency is 3.96 eV along b, 2.73 along a and 2.55 along c, with a root mean square of 3.14.", "The resistivity times λ is 16.5 × 10⁻¹⁶ Ω m² along b, 25.3 along a and 27.8 along c, with a harmonic mean of 22.1.", "The mean plasma frequency is 2.87 eV for the majority spin and 1.29 eV for the minority spin, which add in squares. In these sums the two spins have 0.29 and 0.10 states per eV and atom, with root-mean-square velocities of 3.94 and 3.07 × 10⁵ m/s. With one relaxation time, the current's spin polarisation is 66%, in favour of the majority spin."]}, "run_times": {"this_property": ["r²SCAN single point with band energies, 44 runs (13 atoms, 500 k-points, spin-polarised): from 23 s (bands at 72 k-points) to 1.8 min (bands at 508 k-points) on 16 vCPUs (AMD EPYC), summing to 40 min.", "BoltzTraP2, band interpolation and Boltzmann transport, 4 runs (13 atoms, 15 bands): from 7 s (72 irreducible k-points) to 20 s (1,245 irreducible k-points) on 4 vCPUs (AMD EPYC), summing to 44 s.", "BoltzTraP2, band interpolation and Boltzmann transport, 2 runs (13 atoms, 15 bands): 72 s (4,508 irreducible k-points) and 9.9 min (12,189 irreducible k-points) on 32 vCPUs.", "Together these used 17 vCPU-hours."]}}